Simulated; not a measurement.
{"formula": "Ag3AuS2", "space_group": "I4_132", "property": "relaxed structure and formation energy", "method": {"name": "r²SCAN", "program": "dft", "known_error": "On compounds other than oxides and halides in our tests, it missed measured formation enthalpies by 0.06 eV per atom and volumes by 1.6% on average. Its competing phases and elements may have used any of our builds. Put on one zero, their energies agreed within 0.13 meV per atom in nine of ten, but about one magnetic run in fifty ended in another state."}, "notes": ["A learned potential took the relaxation's first steps, and DFT finished it. No distortion of lower symmetry was looked for, except any that an order of spins or orbitals brings, so the crystal may be unstable against one.", "The values with spin–orbit coupling rest on a further run, with no atom moved. All the others leave it out.", "The hull is built from a list of measured and predicted phases of these elements, in the same method. Most of those were relaxed by a learned potential and then loosely by DFT, which in a few left the potential's cell as it was.", "In our tests the cohesive energies of 22 transition metals missed by 0.4 eV per atom on average, and a compound carries its elements' errors in proportion.", "The formation energy is relative to fcc Ag, fcc Au and orthorhombic S₈.", "r²SCAN puts Cu's and Ag's filled d levels too high, so such a compound's gap is typically 0.6 to 1.1 eV too narrow, and can close."], "caution": "Some of these results are doubtful; see the notes after them.", "values": {"formation_energy_eV_per_atom": -0.13, "energy_above_hull_meV_per_atom": 6, "cohesive_energy_eV_per_atom": 3.12, "band_gap_eV": 0.56, "gap_is_direct": true, "least_direct_gap_eV": 0.56, "density_g_per_cm3": 8.32, "volume_Å3_per_atom": 19.46, "magnetic_order": "none", "formation_energy_with_spin_orbit_eV_per_atom": -0.125, "band_gap_with_spin_orbit_eV": 0.58, "least_direct_gap_with_spin_orbit_eV": 0.58, "dimensions_of_bonding": 3, "is_polar": false, "nearest_neighbours_Å": {"Au–S": 2.35, "Ag–S": 2.64}, "neighbours": {"Ag": "4 S (2 at 2.64 and 2 at 2.84 Å), 4 Ag (2 at 2.92 and 2 at 3.07 Å) and 2 Au at 3.07 Å", "Au": "2 S at 2.35 Å (180° apart) and 6 Ag at 3.07 Å", "S": "1 Au at 2.35 Å and 6 Ag (3 at 2.64 and 3 at 2.84 Å)"}, "shortest_distances_of_other_pairs_Å": {"Au–Au": 3.46}, "lowest_mixture_of_other_formulas": [{"formula": "Ag2S", "space_group": "Cmcm", "share_of_atoms": 0.5, "formation_energy_eV_per_atom": -0.125, "structure_is_from": "the Materials Project"}, {"formula": "AgAuS", "space_group": "Cmce", "share_of_atoms": 0.5, "formation_energy_eV_per_atom": -0.148, "structure_is_from": "our own calculations"}], "energy_above_that_mixture_meV_per_atom": 6}, "measured": ["Measured on Ag3AuS2 (uytenbogaardtite, R-3c): density 8.45 g/cm³ (calculated from cell, X-ray).", "Measured on Ag3AuS2 (P4132): volume 19.13 Å³/atom (diffraction)."], "structure": {"cell": {"a": 9.775}, "sites": [["Ag", "24f", 0.3842, 0, 0.25], ["Au", "8a", 0.125, 0.125, 0.125], ["S", "16e", 0.2639, 0.2639, 0.2639]], "relaxed_in": "r²SCAN", "before_relaxation": {"source": "a calculated one from the Open Quantum Materials Database", "space_group": "I4_132", "cell": {"a": 9.864}, "sites": [["Ag", "24f", 0.3839, 0, 0.25], ["Au", "8a", 0.125, 0.125, 0.125], ["S", "16e", 0.2638, 0.2638, 0.2638]]}}, "notes_on_the_results": {"notes": ["With a gap as narrow as this crystal's, r²SCAN can put the wrong valley lowest, as it does in Ge.", "Through its 4 S, Ag shares edges with 4 Ag, and corners with 12 Ag (Ag–S–Ag 111 to 173°). That count leaves out Au.", "Learned potentials relaxed some other structures of this formula and put them higher, and DFT didn't calculate them, so one may still be lower. The nearest are in space groups P1 and R-3m, and are estimated to lie about 15 and 25 meV per atom higher.", "The relaxed crystal is itself among the listed phases, one built by analogy with a form of Ag₃AuSe₂.", "No moments survive from a start with parallel spins.", "The band gap is direct, at Γ."]}, "run_times": {"relaxation_and_ground_state": ["The learned potential PET-MAD, first guess at the structure, which DFT may not use (24 atoms): 14 s on 4 vCPUs (Intel Xeon).", "r²SCAN single point, 4 runs (24 atoms): from 11 s (3×3×3 k-mesh) to 36 s (128 k-points) on 4 vCPUs, summing to 93 s.", "r²SCAN relaxation (24 atoms, 4×4×4 k-mesh, 5 steps): 13 s on 16 vCPUs (AMD EPYC).", "r²SCAN single point with band energies (24 atoms, 4×4×4 k-mesh, bands at 32 k-points): 20 s on 16 vCPUs (AMD EPYC).", "r²SCAN single point with band energies (24 atoms, 4×4×4 k-mesh, bands at 2 k-points): 21 s on 4 vCPUs (AMD EPYC).", "r²SCAN+SOC single point with band energies (24 atoms, 3×3×3 k-mesh, bands at 7 k-points): 82 s on 16 vCPUs (Intel Xeon).", "Together these used 39 vCPU-minutes."]}}